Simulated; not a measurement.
{"formula": "Ti2NiAl", "space_group": "I4/mmm", "property": "magnetic ordering temperature, exchange couplings and magnons", "method": {"name": "r²SCAN linear response, with a classical Monte Carlo", "program": "The DFT code and UppASD 6.0.2"}, "notes": ["The spins are turned slightly, with all the electrons free to relax, and the energy is mapped on E = −Σ J e·e over pairs of unit vectors, so a positive J favours parallel spins.", "The response is on a k-mesh of 864 points, with 92 empty bands and a smearing of 0.1 eV.", "The Curie–Weiss temperature is much rougher than an ordering temperature, and can have the wrong sign where couplings compete.", "A coupling's neighbours are the number of such pairs that an atom of its first site has, on average.", "An element's sites are numbered as they come in the structure.", "The remaining notes are on the crystal's structure and ground state.", "r²SCAN can give a metal moments that are too large, or that the real one lacks, and can choose the wrong order."], "caution": "Some of these results are doubtful; see the notes after them.", "values": {"neel_temperature_K": 256, "mean_field_temperature_K": 337, "curie_weiss_temperature_K": -137, "model_keeps_the_order": true, "magnon_bandwidth_meV": 183, "fastest_magnon_speed_km_per_s": 52, "slowest_magnon_speed_km_per_s": 20, "mean_spins_with_what_they_induce_μB": {"Ti1": 1.47}, "chief_couplings": [{"pair": "Ti1–Ti1", "distance_Å": 2.95, "neighbours": 4, "spins": "opposed", "J_meV": -12.5}, {"pair": "Ti1–Ti1", "distance_Å": 4.17, "neighbours": 2, "spins": "parallel", "J_meV": -4.8}, {"pair": "Ti1–Ti1", "distance_Å": 4.17, "neighbours": 2, "spins": "parallel", "J_meV": 2.2}, {"pair": "Ti1–Ti1", "distance_Å": 5.89, "neighbours": 4, "spins": "parallel", "J_meV": 7.4}, {"pair": "Ti1–Ti1", "distance_Å": 6.59, "neighbours": 8, "spins": "opposed", "J_meV": -0.8}, {"pair": "Ti1–Ti1", "distance_Å": 8.84, "neighbours": 4, "spins": "opposed", "J_meV": -1.3}, {"pair": "Ti1–Ti1", "distance_Å": 8.94, "neighbours": 8, "spins": "opposed", "J_meV": -0.37}, {"pair": "Ti1–Ti1", "distance_Å": 9.31, "neighbours": 4, "spins": "parallel", "J_meV": -0.7}, {"pair": "Ti1–Ti1", "distance_Å": 9.31, "neighbours": 4, "spins": "parallel", "J_meV": 0.5}]}, "structure": {"cell": {"a": 4.165, "c": 13.441}, "sites": [["Ti", "4c", 0, 0.5, 0], ["Ti", "4e", 0, 0, 0.1396], ["Ni", "4d", 0, 0.5, 0.25], ["Al", "4e", 0, 0, 0.3548]], "relaxed_in": "r²SCAN", "starting_structure": "a calculated one from the Alexandria database"}, "ground_state": {"method": "r²SCAN", "program": "dft", "energy_above_hull_meV_per_atom": 24, "magnetic_order": "antiferromagnetic"}, "notes_on_the_results": {"notes": ["With all its spins parallel, the crystal lies 22 meV per spin above this order in r²SCAN, which is far less than in the model. So its spins don't follow the model, and none of these values can be relied on.", "In this calculation it is a metal.", "All of one atom's couplings add up to: Ti1 +87.1 meV. In such a sum each counts as positive where it favours this order. The model fades them out between 7 and 14 Å, and each sum is of the faded ones, though the chief couplings are given whole. In the model, parallel spins lie 61 meV per spin above this order, with the structure held.", "In the model this order is stable against every small turn, so no spiral, canting or other order lies lower.", "In one direction its order has next to no stiffness, since its layers or chains are hardly coupled or since couplings cancel, and a lone layer or chain of such spins never quite orders. So the Monte Carlo's figure is only an estimate: the temperature at which the order spreads across the finite sample that was simulated, or across one of its layers. Whether and where the real crystal orders would depend on its anisotropy and on quantum fluctuations, which are left out.", "The magnons are from linear spin-wave theory without anisotropy. The higher magnons would be broadened by the electrons' spin flips."]}, "run_times": {"this_property": ["r²SCAN single point (8 atoms, 147 k-points, spin-polarised, light settings): 9 s on 4 vCPUs (AMD EPYC).", "r²SCAN single point with exchange couplings (8 atoms, 864 k-points, spin-polarised): 19 min on 16 vCPUs (AMD EPYC).", "UppASD, classical Heisenberg Monte Carlo temperature scan with the model's ground state and spin waves (2 spins and 192 couplings per cell, supercells of some thousands of spins): 49 s on 16 vCPUs (AMD EPYC).", "Together these used 5.4 vCPU-hours."]}}